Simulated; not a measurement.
{"formula": "NaAl(CO3)(OH)2", "space_group": "Imma", "property": "electric field gradients and quadrupole couplings", "method": {"name": "r²SCAN", "program": "dft", "known_error": "In our tests on 74 crystals, 83 quadrupole couplings of various elements lay typically 10% from the measured ones, and within 25% four times in five, though small ones can be far off."}, "notes": ["The gradients are for atoms at rest. Vzz is the tensor's principal value of largest size. A coupling is the size of eQVzz/h, for the isotope's tabulated quadrupole moment Q (Stone, IAEA, INDC(NDS)-0833, 2021). A site's number counts its element's sites in the structure's order.", "Our tests had no ²H. Where water or a CH₃, NH₃ or NH₄ group turns, a measured coupling is an average, and can be far smaller.", "The remaining notes are on the crystal's structure and ground state.", "The gap in r²SCAN is typically 20 to 30% too narrow, by our tests."], "structure": {"cell": {"a": 5.577, "b": 6.731, "c": 10.38}, "sites": [["Na", "4a", 0, 0, 0], ["Al", "4c", 0.25, 0.25, 0.25], ["H", "8h", 0, 0.0502, 0.72], ["C", "4e", 0, 0.25, 0.4983], ["O", "4e", 0, 0.25, 0.6192], ["O", "8h", 0, 0.0677, 0.2246], ["O", "8i", 0.2018, 0.25, 0.4352]], "relaxed_in": "r²SCAN", "starting_structure": "a calculated one from the Materials Project"}, "values": {"sites": {"Na": {"Vzz_1e21_V_per_m2": -1.49, "asymmetry": 0.44, "isotope": "23Na", "quadrupole_coupling_size_MHz": 3.75, "highest_NQR_line_MHz": 1.94}, "Al": {"Vzz_1e21_V_per_m2": 1.77, "asymmetry": 0.34, "Vzz_axis": "along c (towards a neighbouring O)", "isotope": "27Al", "quadrupole_coupling_size_MHz": 6.26, "highest_NQR_line_MHz": 1.84}, "H": {"Vzz_1e21_V_per_m2": 3.41, "asymmetry": 0.02, "isotope": "2H", "quadrupole_coupling_size_MHz": 0.235, "highest_NQR_line_MHz": 0.178}, "C": {"Vzz_1e21_V_per_m2": 2.87, "asymmetry": 0.46}, "O1": {"Vzz_1e21_V_per_m2": -14.2, "asymmetry": 0.67, "isotope": "17O", "quadrupole_coupling_size_MHz": 8.77, "highest_NQR_line_MHz": 2.45}, "O2": {"Vzz_1e21_V_per_m2": 10.0, "asymmetry": 0.43, "isotope": "17O", "quadrupole_coupling_size_MHz": 6.22, "highest_NQR_line_MHz": 1.8}, "O3": {"Vzz_1e21_V_per_m2": 12.8, "asymmetry": 0.57, "isotope": "17O", "quadrupole_coupling_size_MHz": 7.94, "highest_NQR_line_MHz": 2.25}}}, "ground_state": {"method": "r²SCAN", "program": "dft", "energy_above_hull_meV_per_atom": 0, "magnetic_order": "none"}, "notes_on_the_results": {"notes": ["By Löwdin's projections, Al's p orbital along the axis of Vzz holds 0.42 electrons, and the two across it 0.40 each on average. These counts move charge from anions to cations, so they compare only between sites with like neighbours, and to about 0.03 electron. In our tests an imbalance of under 0.2 electron followed the gradient poorly.", "The remaining notes are on the crystal's structure and ground state.", "The crystal's relaxation began in space group Ima2 with 20 atoms in the primitive cell, and ended within 0.03 Å of the higher symmetry of space group Imma."]}, "run_times": {"this_property": ["r²SCAN single point with electric field gradients (20 atoms, 240 k-points): 14 s on 4 vCPUs (AMD EPYC).", "r²SCAN single point (20 atoms, 240 k-points): 24 s on 4 vCPUs (AMD EPYC).", "Together these used 2.5 vCPU-minutes."]}}